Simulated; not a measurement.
{"formula": "PdCr2O6", "space_group": "Pnnm", "property": "lattice thermal conductivity", "of": {"temperature_K": 600}, "method": {"name": "the phonons' Boltzmann equation with three-phonon, four-phonon and isotope scattering but none by spins, and wave-like tunnelling between branches, on forces from r²SCAN+U", "program": "The DFT code, phono3py 4.13 and FourPhonon 1.3, with our own scripts for the force constants", "known_error": "In our test of r²SCAN near 300 K on 44 crystals that are bonded in three dimensions, it lay typically 13% above single crystals' measured values and 50% above polycrystals', and one in ten was off by a factor of 2. None of those was a metal or a magnet, or held hydrogen."}, "notes": ["The conductivity is a mean over directions, for the perfect lattice as it is at 0 K, whether or not that survives to this temperature.", "The force constants were fitted to the forces in 78 randomly displaced supercells, with Born charges found by perturbation theory with PBEsol+U, on the crystal as relaxed in that, with a U of 2.8 eV on Cr.", "The forces are those of the antiferromagnetic state that was calculated, at 0 K. Heat that the spins carry is left out, and so is their scattering of phonons. That scattering would lower the lattice's part, above all where the spins are disordered. In our test at 300 K, MnF₂, MnO and MnTe, and NiO and Fe₂O₃ with a U, came out at 0.7 to 1.4 times their measured conductivities, but Cr₂O₃ at 3.4 times.", "The strongest bonds set the cubic forces' share, which says little of a loosely held atom.", "The carriers' medians are weighted by the heat that each mode carries, and that of the free path needn't be the product of the other two. These medians follow whichever modes still carry the heat, so more scattering can raise them.", "Branches are counted from the lowest at each wavevector.", "The phonons' mesh has 405 wavevectors, and a listed mode's share of the heat is that of all its equivalent wavevectors together. The modes nearest Γ also stand for the longer waves that the mesh misses, so their shares, and those of the lowest frequencies, depend on the mesh.", "Tunnelling between branches is in the conductivity, and is left out of the shares of the heat and of the medians.", "The crystal is taken as perfectly ordered, and any mixing of its elements on one kind of site, as in a solid solution, would usually lower the conductivity, and greatly if their masses differ widely.", "An element's sites are numbered in the order in which the structure lists them.", "The heat capacity and the diffusivity too are the vibrations' alone.", "Wavevectors q are in the reciprocal axes of the conventional cell.", "The remaining notes are on the crystal's structure and ground state.", "r²SCAN+U can choose the wrong magnetic order, or give one to a crystal that really has none."], "structure": {"cell": {"a": 4.496, "b": 5.086, "c": 8.097}, "sites": [["Pd", "2a", 0, 0, 0], ["Cr", "4f", 0, 0.5, 0.1884], ["O", "4g", 0.1988, 0.3447, 0], ["O", "8h", 0.2382, 0.8257, 0.1751]], "relaxed_in": "r²SCAN+U (U = 1 eV on Cr)", "starting_structure": "a calculated one from the Alexandria database"}, "values": {"conductivity_W_per_m_K": 13, "conductivity_by_axis_W_per_m_K": {"a": 8.1, "b": 16, "c": 14}, "isotopically_pure_conductivity_W_per_m_K": 13, "conductivity_in_100_nm_grains_W_per_m_K": 8.4, "conductivity_by_axis_within_one_100_nm_grain_W_per_m_K": {"a": 5.3, "b": 11, "c": 9.2}, "frequency_below_which_heat_is_carried_in_100_nm_grains_cm-1": {"50%": 120, "90%": 281}, "percent_of_heat_by_the_lowest_three_branches_in_100_nm_grains": 60, "lattice_thermal_diffusivity_mm2_per_s": 3.4, "isochoric_heat_capacity_MJ_per_m3_K": 3.67, "heat_carriers": {"median_free_path_nm": 37, "median_speed_km_per_s": 3.8, "median_lifetime_ps": 7.8, "percent_of_heat_capacity_that_carries_half_the_heat": 1.0}, "frequency_below_which_heat_is_carried_cm-1": {"50%": 93, "90%": 238}, "percent_of_heat_by_frequency_cm-1": {"0 to 50": 19, "50 to 100": 35, "100 to 150": 22, "150 to 200": 9, "200 to 250": 5, "250 to 300": 3, "300 to 350": 2, "over 350": 3}, "percent_of_heat_by_branch": {"1": 24, "2": 23, "3": 23, "4": 5, "5": 7, "6": 2, "7 to 54": 14}, "modes_that_carry_the_most_heat": [{"branch": 3, "at": "q = (0, 0, 1/5)", "equivalent_wavevectors": 2, "frequency_cm-1": 67, "speed_km_per_s": 8.0, "lifetime_ps": 25, "percent_of_heat": 2.8}, {"branch": 2, "at": "q = (0, 1/9, 0)", "equivalent_wavevectors": 2, "frequency_cm-1": 33, "speed_km_per_s": 4.5, "lifetime_ps": 92, "percent_of_heat": 2.8}, {"branch": 1, "at": "q = (1/9, 1/9, 0)", "equivalent_wavevectors": 4, "frequency_cm-1": 41, "speed_km_per_s": 3.7, "lifetime_ps": 66, "percent_of_heat": 2.6}, {"branch": 3, "at": "q = (1/9, 0, 0)", "equivalent_wavevectors": 2, "frequency_cm-1": 47, "speed_km_per_s": 5.5, "lifetime_ps": 43, "percent_of_heat": 2.4}, {"branch": 2, "at": "q = (0, 0, 1/5)", "equivalent_wavevectors": 2, "frequency_cm-1": 36, "speed_km_per_s": 4.4, "lifetime_ps": 69, "percent_of_heat": 2.4}, {"branch": 3, "at": "q = (0, 1/9, 1/5)", "equivalent_wavevectors": 4, "frequency_cm-1": 87, "speed_km_per_s": 7.7, "lifetime_ps": 14, "percent_of_heat": 2.3}, {"branch": 3, "at": "q = (0, 1/9, 0)", "equivalent_wavevectors": 2, "frequency_cm-1": 59, "speed_km_per_s": 8.0, "lifetime_ps": 23, "percent_of_heat": 2.2}, {"branch": 1, "at": "q = (1/9, 1/9, 1/5)", "equivalent_wavevectors": 8, "frequency_cm-1": 46, "speed_km_per_s": 3.7, "lifetime_ps": 31, "percent_of_heat": 2.2}], "heat_capacity_weighted_anharmonic_linewidth_percent_of_frequency": 1.5, "cubic_forces_at_classical_thermal_displacements_percent_of_harmonic": 18, "four_phonon_percent_of_heat_carrying_phonons_scattering": 4, "tunnelling_percent_of_conductivity": 4}, "ground_state": {"method": "r²SCAN+U", "program": "dft", "energy_above_hull_meV_per_atom": 54, "magnetic_order": "antiferromagnetic"}, "notes_on_the_results": {"notes": ["The conductivity would be 4% higher without four-phonon scattering, and unchanged in the relaxation-time approximation.", "Our own correction for the longest sound waves, which phono3py's mesh samples poorly, gives 13% of the conductivity.", "The grains' walls are taken to scatter every phonon. The conductivity in grains includes 0.52 W/(m K) of tunnelling, which was calculated again with the walls' scattering added to the modes' widths. The values by axis within one grain include tunnelling.", "Tunnelling isn't calculated again for the mean values without four-phonon scattering and with one isotope of each element, but is held at 0.52 W/(m K).", "By the fitted force constants, the lowest optical mode at Γ is 132 cm⁻¹, moving the atoms mostly along a, with 53% of its kinetic energy on Cr and 47% on O (44% on O2); and the lowest mode of the waves that double the cell, at q = (0, 0, 1/2), is 73 cm⁻¹, moving the atoms mostly along a, with 37% of its kinetic energy on Cr, 32% on Pd and 31% on O (24% on O2). A mode can be low because its atoms are heavy, so these shares needn't show which atom is held most loosely.", "A separate calculation of its harmonic spectrum, by frozen waves, found no imaginary mode at its own wavevectors.", "The remaining notes are on the crystal's structure and ground state.", "In our tests on oxides of tetravalent or pentavalent Cr, so narrow a gap in r²SCAN with a U was typically a quarter of HSE06's. So it may be several times too narrow, though the only one that we could set against measurement was too wide."]}, "run_times": {"this_property": ["Drawing of randomly displaced supercells: 2 s on 4 vCPUs (AMD EPYC).", "r²SCAN+U single point, 82 runs (spin-polarised): from 17 s (54 atoms, 12 k-points) to 2.7 min (90 atoms, 3×3×3 k-mesh) on 16 vCPUs, summing to 63 min.", "PBEsol+U single point, 6 runs (18 atoms, spin-polarised): from 12 s (36 k-points, light settings) to 56 s (216 k-points) on 4 vCPUs (AMD EPYC), summing to 2.8 min.", "PBEsol+U search for the lowest filling of the orbitals, 2 runs (18 atoms, 18 k-points, spin-polarised, light settings): 10 to 22 s each on 4 vCPUs (AMD EPYC).", "PBEsol+U relaxation (18 atoms, 108 k-points, spin-polarised, 5 steps): 23 s on 16 vCPUs (AMD EPYC).", "PBEsol+U single point with band energies, 3 runs (18 atoms, 216 k-points, spin-polarised): from 17 s (bands at 22 k-points) to 30 s (bands at 152 k-points) on 16 vCPUs (AMD EPYC), summing to 64 s.", "PBEsol+U DFPT permittivity and Born charges with their ground state (18 atoms, 216 k-points, further k-points of its own for the field's response, spin-polarised): 66 s on 16 vCPUs (AMD EPYC).", "phono3py and FourPhonon, phonon Boltzmann transport with three-phonon scattering and randomly sampled four-phonon processes, after a fit of force constants to given forces (18 atoms, 405 three-phonon q-points): 3.0 min on 16 vCPUs (AMD EPYC).", "Together these used 19 vCPU-hours."]}}